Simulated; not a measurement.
{"formula": "MgNbB4", "space_group": "P6/mmm", "property": "electric field gradients and quadrupole couplings", "method": {"name": "r²SCAN", "program": "dft", "known_error": "In our tests on 74 crystals, 83 quadrupole couplings of various elements lay typically 10% from the measured ones, and within 25% four times in five, though small ones can be far off."}, "notes": ["The gradients are for atoms at rest. Vzz is the tensor's principal value of largest size. A coupling is the size of eQVzz/h, for the isotope's tabulated quadrupole moment Q (Stone, IAEA, INDC(NDS)-0833, 2021)."], "caution": "Some of these results are doubtful; see the notes after them.", "values": {"sites": {"Mg": {"Vzz_1e21_V_per_m2": 0.25, "asymmetry": 0.0, "isotope": "25Mg", "quadrupole_coupling_size_MHz": 1.22, "highest_NQR_line_MHz": 0.367}, "Nb": {"Vzz_1e21_V_per_m2": 3.61, "asymmetry": 0.0, "isotope": "93Nb", "quadrupole_coupling_size_MHz": 27.9, "highest_NQR_line_MHz": 4.66}, "B": {"Vzz_1e21_V_per_m2": 0.72, "asymmetry": 0.0, "Vzz_axis": "along c", "isotope": "11B", "quadrupole_coupling_size_MHz": 0.707, "highest_NQR_line_MHz": 0.353}}}, "structure": {"cell": {"a": 3.044, "c": 7.044}, "sites": [["Mg", "1a", 0, 0, 0], ["Nb", "1b", 0, 0, 0.5], ["B", "4h", "1/3", "2/3", 0.2562]], "relaxed_in": "r²SCAN", "starting_structure": "a calculated one, made by putting other elements into a structure from the Materials Project or the Crystallography Open Database and relaxing it with the learned potential PET-OMat"}, "ground_state": {"method": "r²SCAN", "program": "dft", "energy_above_hull_meV_per_atom": 11, "magnetic_order": "none"}, "notes_on_the_results": {"notes": ["By Löwdin's projections, B's p orbital along the axis of Vzz holds 0.97 electrons, and the two across it 0.90 each on average. These counts move charge from anions to cations, so they compare only between sites with like neighbours, and to about 0.03 electron. In our tests an imbalance of under 0.2 electron followed the gradient poorly.", "At Mg and Nb, a coarser mesh of k-points may change the gradient by up to a quarter, or by 0.04 × 10²¹ V/m² where it is small."]}, "run_times": {"this_property": ["r²SCAN single point with electric field gradients, 2 runs (6 atoms): 9 s (3,969 k-points) and 18 s (8,748 k-points) on 4 vCPUs (AMD EPYC).", "r²SCAN single point (6 atoms, 1,792 k-points): 6 s on 4 vCPUs (AMD EPYC).", "Together these used 2.2 vCPU-minutes."]}}